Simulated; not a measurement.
{"formula": "NaAg2SbS4", "space_group": "I-42m", "property": "refractive index and optical absorption", "method": {"name": "r²SCAN+rVV10 by independent particles, moved to HSE06's gap, without excitons, local fields, phonons or spin–orbit coupling", "program": "dft", "known_error": "In our tests on 54 crystals with direct gaps over 1.2 eV, it missed the refractive index measured below the gap by 3% on average, while Abbe numbers were about a quarter too high, and absorption near the edge was often only half the measured."}, "notes": ["If p, d or f levels of Sb form a band edge, spin–orbit coupling mixes them, which can shrink the spread between polarisations.", "The onsets share the error of HSE06's gap. In our tests on 80 compounds of Cu or Ag, HSE06 missed the measured gap by 0.35 eV on average, and was usually too narrow.", "The remaining notes are on the crystal's structure and ground state.", "r²SCAN+rVV10 puts Cu's and Ag's filled d levels too high, so such a compound's gap is typically 0.6 to 1.1 eV too narrow, and can close."], "caution": "Some of these results are doubtful; see the notes after them.", "structure": {"cell": {"a": 6.232, "c": 10.216}, "sites": [["Na", "2a", 0, 0, 0], ["Ag", "4d", 0, 0.5, 0.25], ["Sb", "2b", 0, 0, 0.5], ["S", "8i", 0.2209, 0.2209, 0.3701]], "relaxed_in": "r²SCAN+rVV10", "starting_structure": "a calculated one from the Alexandria database"}, "values": {"refractive_index_at_long_wavelengths": 2.43, "electronic_permittivity": 5.91, "refractive_index_at_589_nm": 2.81, "refractive_index_at_589_nm_by_polarisation": {"across c": 2.81, "along c": 2.82}, "birefringence_at_long_wavelengths": 0.004, "birefringence_at_589_nm": 0.003, "abbe_number": null, "onset_of_direct_absorption_at_1_per_μm_eV": 1.91, "onset_above_band_gap_eV": 0.07, "onset_of_direct_absorption_at_10_per_μm_eV": 2.48, "direct_absorption_at_589_nm_per_μm": 4.1, "efficiency_of_an_ideal_solar_cell_0.5_μm_thick_by_direct_absorption_percent": 23.8}, "ground_state": {"method": "r²SCAN+rVV10", "program": "dft", "energy_above_hull_meV_per_atom": 46, "magnetic_order": "none"}, "notes_on_the_results": {"notes": ["Every transition is moved up by 0.70 eV, which makes the least direct gap 1.85 eV, as in HSE06. That is also its band gap, to within 0.02 eV.", "The transition across r²SCAN+rVV10's least direct gap, at Γ, is allowed: its Kane energy 2|p|²/m is 1.65 eV, as a mean over polarisations (0.00 across c and 4.9 along c). Another strong transition lies only 0.12 eV higher, and isn't counted.", "Some polarisation reaches 1 per μm at 1.85 eV, and at 1.98 eV all of them do, a spread of 0.13 eV. By axis, it is first reached at 1.98 eV across c and 1.85 eV along c.", "Up to 9 eV, the mean ε₂, smoothed by 0.1 eV, has peaks of 5.0 at 2.9 eV, 6.8 at 4.7 eV, 6.4 at 6.4 eV and 8.0 at 7.7 eV.", "Light of 589 nm lies above the direct gap, so the index there is the real part of a complex one, which we haven't tested and which can change fast with the wavelength. The mean index rises by 0.1526 from 656 to 486 nm, for an Abbe number of 11.9, which doesn't count, since the crystal absorbs at or near those wavelengths.", "Sunlight (AM1.5G) offers 18.6 mA/cm² above the band gap of 1.84 eV, of which a film 500 nm thick on a mirror, with no reflection at its front, absorbs 16.9. With only the radiative loss of a perfect absorber with that gap, a film's efficiency would be 23.8%."]}, "run_times": {"this_property": ["HSE06 single point with band energies (8 atoms, 75 k-points, bands at 4 k-points): 11 s on 16 vCPUs (AMD EPYC).", "r²SCAN+rVV10 single point with independent-particle optics (8 atoms, 5×5×5 k-mesh, 80 bands, k·p interpolation between the k-points): 43 s on 4 vCPUs (Intel Xeon).", "r²SCAN+rVV10 single point with independent-particle optics (8 atoms, 5×5×5 k-mesh, 1 k-point for the optics, 13 empty bands): 36 s on 4 vCPUs (Intel Xeon).", "Together these used 8.2 vCPU-minutes."]}}